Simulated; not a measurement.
{"formula": "ZrMn4Ge6", "space_group": "Fmm2", "property": "relaxed structure and formation energy", "method": {"name": "r²SCAN", "program": "dft", "known_error": "On magnetic metals in our tests, it missed measured formation enthalpies by 0.08 eV per atom and volumes by 2% on average. Its competing phases and elements may have used any of our builds. Put on one zero, their energies agreed within 0.13 meV per atom in nine of ten, but about one magnetic run in fifty ended in another state."}, "notes": ["The hull is built from a list of measured and predicted phases of these elements, in the same method. Most of those were relaxed by a learned potential and then loosely by DFT, which in a few left the potential's cell as it was.", "In our tests the cohesive energies of 22 transition metals missed by 0.4 eV per atom on average, and a compound carries its elements' errors in proportion.", "The states at the Fermi level are averaged over about 0.1 eV.", "A label such as Mn1 counts that element's sites, in the structure's order.", "The formation energy is relative to ω-Zr (lower in r²SCAN than its usual form), antiferromagnetic δ-Mn (lower in r²SCAN than its usual form) and diamond Ge.", "Our list of phases has no other structure of this formula, so none was compared.", "r²SCAN can give a metal moments that are too large, or that the real one lacks, and can choose the wrong order."], "values": {"formation_energy_eV_per_atom": -0.035, "energy_above_hull_meV_per_atom": 248, "cohesive_energy_eV_per_atom": 3.84, "band_gap_eV": 0.0, "states_at_fermi_level_per_eV_per_atom": 0.56, "unenhanced_sommerfeld_coefficient_mJ_per_K2_per_mol_of_atoms": 1.31, "density_g_per_cm3": 7.05, "volume_Å3_per_atom": 15.98, "magnetic_order": "antiferromagnetic", "kind_of_order_is_decided_in_this_method": true, "net_moment_μB_per_formula_unit": 0.0, "dimensions_of_bonding": 3, "is_polar": true, "nearest_neighbours_Å": {"Mn–Ge": 2.33, "Zr–Ge": 2.91}, "neighbours": {"Zr": "12 Ge at 2.91 to 3.45 Å and 4 Mn (2 at 2.99 and 2 at 3.11 Å)", "Mn1": "6 Ge at 2.35 to 2.50 Å, 3 Mn (2 at 2.50 and 1 at 3.05 Å) and 1 Zr at 2.99 Å", "Mn2": "6 Ge at 2.33 to 2.57 Å, 3 Mn (2 at 2.50 and 1 at 2.96 Å) and 1 Zr at 3.11 Å", "Ge1": "4 Mn (2 at 2.40 and 2 at 2.48 Å), 4 Ge (2 at 2.94 and 2 at 2.96 Å) and 2 Zr at 3.16 Å", "Ge2": "4 Mn (1 at 2.35, 1 at 2.43 and 2 at 2.53 Å), 2 Zr at 2.91 and 3.45 Å and 9 Ge at 2.94 to 3.46 Å", "Ge3": "4 Mn (1 at 2.33, 2 at 2.50 and 1 at 2.57 Å), 5 Ge (2 at 2.96, 1 at 3.07 and 2 at 3.25 Å) and 2 Zr at 3.19 and 3.32 Å"}, "lowest_mixture_of_other_formulas": [{"formula": "Mn5Ge3", "space_group": "P6_3/mcm", "share_of_atoms": 0.582, "formation_energy_eV_per_atom": -0.193, "structure_is_from": "the Materials Project"}, {"formula": "ZrGe2", "space_group": "Cmcm", "share_of_atoms": 0.273, "formation_energy_eV_per_atom": -0.625, "structure_is_from": "the Materials Project"}, {"formula": "Ge", "share_of_atoms": 0.145}], "energy_above_that_mixture_meV_per_atom": 248}, "structure": {"cell": {"a": 8.876, "b": 8.989, "c": 8.814}, "sites": [["Zr", "4a", 0, 0, 0], ["Mn", "8c", 0, 0.1696, 0.4593], ["Mn", "8d", 0.167, 0, 0.6087], ["Ge", "8b", 0.25, 0.25, 0.0225], ["Ge", "8c", 0, 0.1921, 0.7337], ["Ge", "8d", 0.1728, 0, 0.3177]], "relaxed_in": "r²SCAN", "before_relaxation": {"source": "a guess, made by putting other elements into a known structure and scaling its cell", "space_group": "I-42m", "cell": {"a": 6.289, "c": 8.735}, "sites": [["Zr", "2a", 0, 0, 0], ["Mn", "8i", 0.1838, 0.1838, 0.4234], ["Ge", "4c", 0, 0.5, 0], ["Ge", "8i", 0.1645, 0.1645, 0.7062]]}}, "notes_on_the_results": {"notes": ["DFT reaches this structure both by itself and after a learned potential has taken the relaxation's first steps. No distortion of lower symmetry was looked for, except any that an order of spins or orbitals brings, so the crystal may be unstable against one.", "The crystal's relaxation began in space group I-42m with 11 atoms in the primitive cell, and didn't keep that symmetry."]}, "run_times": {"relaxation_and_ground_state": ["The learned potential PET-OMat, first guess at the structure, which DFT may not use (11 atoms): 9 s on 4 vCPUs (Intel Xeon).", "r²SCAN single point, 4 runs (11 atoms, spin-polarised): from 44 s to 59 s (both of those: 192 k-points, light settings) on 4 vCPUs (AMD EPYC), summing to 3.4 min.", "r²SCAN relaxation, 8 runs (spin-polarised): from 15 s (11 atoms, 5×5×5 k-mesh, 5 steps) to 99 s (22 atoms, 108 k-points, 7 steps) on 16 vCPUs (AMD EPYC), summing to 6.6 min.", "r²SCAN single point, 4 runs (11 atoms, 192 k-points, light settings): from 14 s to 30 s (spin-polarised) on 4 vCPUs (AMD EPYC), summing to 87 s.", "r²SCAN single point, 15 runs (spin-polarised): from 9 s (11 atoms, 8×8×8 k-mesh) to 54 s (22 atoms, 256 k-points) on 16 vCPUs (AMD EPYC), summing to 5.3 min.", "r²SCAN single point with band energies (22 atoms, 256 k-points, bands at 139 k-points, spin-polarised): 62 s on 16 vCPUs (AMD EPYC).", "Together these used 3.8 vCPU-hours."]}}